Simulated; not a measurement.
{"fragment": "CH3NC(CH3)(O)NCH3", "formula": "C4H9N2O", "face": "Ir(111)", "about": "Part of a network of reactions for the thermal atomic layer deposition of Ir on itself. The slab was cut from the crystal at rev-vdW-DF2's lattice (a = 3.859 Å), and is 11.1 Å thick, with its lowest 67% of atoms held. In rev-vdW-DF2's tests of this slab with Cl, CO and an adatom, a finer k-mesh than the energies' moved an energy of adsorption by up to 0.02 eV (1.0%), a wider cell (where the site was the same) by 0.05 eV (2.3%), and more held layers by 0.06 eV (2.9%), where the percentages are of those energies' mean size.", "method": "Plane-wave PAW DFT. rev-vdW-DF2 made the structures and vibrations, from starts that learned potentials proposed, and r²SCAN+rVV10, optB88-vdW and RPBE are single points on those structures. optB88-vdW is close kin to rev-vdW-DF2, so their agreement shows little, and RPBE has no dispersion, so it binds large fragments too weakly. A star marks what is adsorbed. Each fragment is alone in its cell on a clean face, where a film that grows is crowded and rough. Energies are electronic, with no zero-point energy unless they say so. The slab is Ir96, with its lowest 64 atoms held, in a cell of 1.03 nm² by 30 Å, with a dipole correction. Its k-mesh is 2×2 shifted for structures and 3×3 shifted for energies, which are extrapolated from a Gaussian smearing of 0.2 eV. Each energy had a search for lower electronic states. rev-vdW-DF2's also tested for a magnet, and the other methods have spin only where it found one. Free molecules and solids were relaxed in rev-vdW-DF2 too, in cells and meshes of their own, and each method has one cutoff for them and the slab. Atoms count as bonded within 1.22 times the sum of their covalent radii plus 0.1 Å, and hollows of different stacking aren't told apart. Wavenumbers are with the slab held still, so by the reduced mass the stretch of a bond to one of its atoms is too low, by up to about half where that atom is much the lighter.", "search": "The learned potential PET-MAD relaxed 112 starts, which were made by docking it at random sites. It then tried 96 changes to the lowest. Another learned potential relaxed 144 more starts. DFT relaxed 2 of the proposed structures.", "known_errors": ["Against 9 binding energies of H, O and small molecules on Ru, Rh and Ir, derived from measurements, the mean absolute error was 0.33 eV (29% of the mean size) in rev-vdW-DF2, 0.49 (43%) in r²SCAN+rVV10, 0.33 (29%) in optB88-vdW and 0.29 (25%) in RPBE. In rev-vdW-DF2, all of them were too strong. RPBE's error is mostly that of NH₃ and two alkanes, which it binds too weakly or not at all. In rev-vdW-DF2, 7 differences between them of over 0.2 eV (0.61 on average) were 25% off, and 100% had the right sign. So rev-vdW-DF2 missed our pass mark (0.2 eV and 25%, with differences under 50% off and 85% right in sign). Trends between faces are barely tested. No measured case had a halogen, a precursor or a large ligand, or was on Mo or a compound.", "A random 75 early fragments were searched again, about three times as hard and from another seed. In rev-vdW-DF2 that found a state over 0.1 eV lower (3% of a mean formation energy) in 6 of them, by at most 0.8 eV. The larger ones among them had had about 50 to 65 starts on PET-MAD, where later ones have 112."], "first_starts_that_became_something_else_on_PET-MAD": {"CH3NC(CH3)(O)NCH2* + H*": 15, "cyclo[C(CH3)(O)N(CH3)N(CH3)]*": 10, "CH3NC(CH3)O* + CH3N*": 8, "Me-amd* + O*": 7, "others": 8}, "formation_energy_eV": {"reaction": "4 CH4(g) + 2 NH3(g) + H2O(g) → CH3NC(CH3)(O)NCH3* + 7.5 H2(g)", "rev-vdW-DF2": 4.02, "r²SCAN+rVV10": 4.38, "optB88-vdW": 3.91, "RPBE": 6.74, "range": "2.83 eV, 59% of their mean size (0.47 eV without RPBE)", "signs": "agree"}, "in_rev-vdW-DF2": {"bonded": "N to 1 Ir (×2); O to 1 Ir", "bonds_to_the_slab_Å": {"N5–Ir(s)": [1.96], "O11–Ir(s)": [1.98], "N12–Ir(s)": [1.96]}, "own_bonds_Å": {"C1–N5": 1.45, "N5–C6": 1.49, "C6–C7": 1.53, "C6–O11": 1.39, "C6–N12": 1.49, "N12–C13": 1.45}, "bader_charge_e": -0.67, "bader_charges_e": {"C1": 0.33, "N5": -0.85, "C6": 1.09, "C7": 0.03, "O11": -0.95, "N12": -0.85, "C13": 0.33}, "work_function_eV": {"clean": 5.75, "with_it": 4.47}, "d_band_centre_of_the_bonded_atoms_when_clean_eV": -2.13, "largest_move_of_a_slab_atom_Å": 0.14, "wavenumbers_cm-1": "56 82 123 135 138 162 227 268 287 316 327 378 393 436 448 570 607 617 703 750 878 1027 1038 1042 1056 1079 1091 1110 1120 1199 1346 1367 1379 1400 1403 1406 1415 1445 1446 2864 2870 2949 2950 2973 2992 2993 3048 3056", "poses_and_their_eV_above_it_on_the_structures_mesh": [["N to 1 Ir (×2); O to 1 Ir", 0.0], ["N to 2 Ir (×2); O to 1 Ir", 0.11]], "structure_Å": "C1 0.00 0.00 3.01; H2 -0.65 -0.84 3.33; H3 0.34 0.56 3.90; H4 0.88 -0.44 2.51; N5 -0.68 0.87 2.07; C6 -1.85 1.64 2.56; C7 -1.86 1.85 4.08; H8 -0.97 2.44 4.34; H9 -2.75 2.44 4.34; H10 -1.85 0.92 4.65; O11 -1.85 2.92 2.02; N12 -3.03 0.87 2.07; C13 -3.70 -0.02 3.00; H14 -4.03 0.53 3.90; H15 -4.57 -0.46 2.51; H16 -3.03 -0.85 3.32; Ir(s) -0.46 0.73 0.13; Ir(s) -1.87 3.15 0.05; Ir(s) -3.26 0.73 0.13"}, "run_times": ["a search for a fragment's poses with the learned potential PET-MAD (112 atoms): 723 s on 16 vCPUs (AMD EPYC).", "relaxations with a learned potential, and not DFT (112 atoms): 34 s on one shared H100.", "rev-vdW-DF2 relaxation of a slab, 3 runs (96 to 112 atoms): 58 to 846 s each on 16 vCPUs (AMD EPYC, Intel Xeon).", "rev-vdW-DF2 single point on a slab, with a search for lower electronic states, 3 runs (96 to 112 atoms): 37 to 2,452 s each on 16 vCPUs (AMD EPYC, Intel Xeon).", "r²SCAN+rVV10 single point on a slab, with a search for lower electronic states, 2 runs (96 to 112 atoms): 276 to 699 s each on 16 vCPUs (AMD EPYC, Intel Xeon).", "optB88-vdW single point on a slab, with a search for lower electronic states, 2 runs (96 to 112 atoms): 70 to 112 s each on 16 vCPUs (AMD EPYC).", "RPBE single point on a slab, with a search for lower electronic states, 2 runs (96 to 112 atoms): 52 to 259 s each on 16 vCPUs (AMD EPYC, Intel Xeon).", "rev-vdW-DF2 force constants of an adsorbate by finite differences in the DFT code, 3 runs (112 atoms): 1,081 to 1,817 s each on 16 vCPUs (AMD EPYC, Intel Xeon)."]}